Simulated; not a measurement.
{"material": "amorphous Sb₅₄Si₁₄Se₃₂", "family": "selector and phase-change alloys", "design": {"base": "Sb", "second": "Se", "second_percent": 32, "third": "Si", "third_percent": 14, "fourth": null, "fourth_percent": 0}, "nominal_atomic_percent": {"Sb": 54.0, "Se": 32.0, "Si": 14.0}, "method": "One cell of this glass, which learned potentials quenched from the melt and DFT then relaxed. One cell's values scatter about the glass's. The melts were cooled under a load, which was chosen to bring six trial glasses near their measured densities. So fast a quench leaves more disorder than a real glass has, and the composition may really crystallise or unmix. VASP then calculated the cells in r²SCAN+rVV10 at one k-point, without spin. A cell counts as relaxed if no force is over 0.15 eV/Å. A learned potential proposes how the ions follow a strain or a field, and directions in which it slides are pinned. That can leave one cell's modulus a fifth too high. The moduli are Voigt's averages, an upper bound. Neighbours are counted within 0.4 Å of the sum of their covalent radii but not across four-membered rings, and their means are over the atoms. The mean bond length averages each kind of bond's median. The formation energy is from the elements' crystals and molecules, whose runs had their own cutoff and k-meshes, with no correction. The electrons' responses are plain r²SCAN's. The spectrum is of independent electrons on a finer mesh, with the empty bands raised by HSE06's shift. Tauc's line is fitted where α is 100,000 to 400,000 per cm. The index is at 1550 nm, from that spectrum alone. The index leaves out the defects' absorption, below the Tauc gap or under 0.25 eV in r²SCAN. A nearly gapless cell's index can be a fifth from the others'.", "check_against_measurements": {"summary": "Against measurements on chalcogenide films and glasses, this method's mean error, and its root-mean-square error in a change, were: density 3% low and 4% (32 cases, and 1 with no value); Young's modulus 14% low and 20% (32 cases); index 7% high and 11% (18 cases); dielectric constant κ 4% high and 24% (8 cases, and 2 with no value); Tauc gap 22% low and 29% (27 cases). Over amorphous materials of all sorts, they were 1% high and 2% for 50 bond lengths, and 1% high and 13% for 53 coordination numbers. Between like materials the Tauc gap did no better than predicting no change. There were too few cases to judge dielectric constant κ. No formation energy or thermal conductivity was compared.", "properties": {"density": {"bar": "met", "least_change_taken_as_resolved": "10%"}, "Young's modulus": {"bar": "missed, with an error in a change of 20%, against a bar of 13% and 44% for predicting no change", "least_change_taken_as_resolved": "22%"}, "refractive index": {"bar": "missed, with an error in a change of 11%, against a bar of 3.5% and 22% for predicting no change", "least_change_taken_as_resolved": "13%"}, "mean bond length": {"bar": "missed, with an error in a change of 2.7% among films, against a bar of 2% and 22% for predicting no change", "least_change_taken_as_resolved": "4%"}, "mean coordination number": {"bar": "missed, with an error in a change of 13% (15% among films), against a bar of 10% and 69% for predicting no change", "least_change_taken_as_resolved": "17%"}}, "failed": {"Tauc gap, between like materials": "an error in a change of 29%, against a bar of 9% and 24% for predicting no change"}}, "caution": "Some of these results are doubtful; see the notes after them.", "atoms_in_the_cell": {"Sb": 54, "Se": 32, "Si": 14}, "density_g_per_cm3": 5.08, "youngs_modulus_gpa": 27.928, "mean_coordination": 2.88, "mean_bond_length_angstrom": 2.66, "formation_energy_ev_per_atom": -0.089, "refractive_index": 4.887, "tauc_gap_ev": 0.286, "bulk_modulus_gpa": 19.587, "shear_modulus_gpa": 11.062, "hse06_gap_between_levels_at_gamma_ev": 0.719, "failures": ["It gave no response to a field. The electrons didn't reach self-consistency."], "structure_from_the_learned_potential": {"cubic_cell_side_angstrom": 14.504, "positions_angstrom": {"Sb": [[8.654, 10.792, 6.735], [6.837, 4.822, 5.78], [7.977, 3.103, 8.996], [7.348, 10.468, 0.555], [0.473, 7.086, 7.645], [4.548, 10.045, 7.79], [10.719, 0.37, 10.341], [11.688, 9.212, 13.477], [5.574, 2.813, 7.466], [8.499, 4.976, 12.375], [12.286, 7.572, 6.49], [11.765, 3.753, 8.052], [3.445, 1.638, 11.271], [3.333, 11.359, 10.089], [1.369, 9.431, 6.197], [7.698, 11.209, 3.299], [8.365, 5.899, 3.061], [13.173, 10.029, 5.197], [7.858, 7.822, 14.009], [11.013, 1.496, 14.005], [11.194, 13.161, 13.287], [4.621, 11.037, 14.47], [8.878, 1.813, 12.073], [10.272, 6.305, 10.63], [1.205, 2.924, 12.642], [10.025, 7.675, 1.419], [10.245, 9.881, 3.305], [8.612, 11.999, 12.64], [4.122, 4.29, 9.439], [9.271, 7.784, 5.08], [4.591, 12.483, 6.262], [7.35, 13.349, 6.379], [2.75, 7.894, 10.246], [12.288, 3.235, 10.82], [14.178, 8.98, 9.789], [7.229, 9.891, 9.034], [0.584, 11.249, 8.261], [4.999, 7.804, 12.136], [6.976, 14.244, 9.131], [11.467, 9.183, 8.733], [3.682, 6.607, 7.814], [6.778, 14.219, 12.524], [9.045, 5.503, 7.589], [12.889, 11.14, 11.632], [5.624, 10.65, 11.75], [6.344, 5.816, 10.573], [4.135, 13.798, 8.794], [12.278, 11.634, 7.433], [9.997, 1.471, 7.765], [6.773, 9.219, 5.178], [9.414, 8.83, 11.761], [13.554, 5.968, 10.781], [9.13, 12.462, 9.832], [6.727, 7.171, 8.1]], "Se": [[1.286, 12.68, 5.055], [11.528, 2.917, 4.514], [2.287, 13.199, 1.461], [7.648, 2.517, 4.714], [0.026, 0.82, 13.747], [0.487, 4.077, 5.454], [0.499, 11.666, 13.043], [14.327, 3.568, 1.846], [3.11, 1.897, 0.887], [11.642, 5.153, 14.196], [3.217, 13.838, 12.528], [3.913, 5.317, 0.225], [6.142, 13.815, 0.63], [1.165, 2.881, 8.588], [6.115, 7.208, 2.548], [1.667, 5.904, 11.51], [2.481, 6.945, 3.285], [13.428, 0.259, 2.668], [12.558, 6.176, 3.329], [4.154, 3.993, 3.855], [10.727, 13.779, 4.624], [0.085, 6.984, 0.165], [4.927, 0.424, 3.713], [9.694, 0.912, 1.647], [13.778, 0.551, 6.463], [5.44, 2.786, 12.559], [3.971, 10.464, 3.421], [11.395, 12.058, 1.199], [6.746, 3.014, 1.316], [0.676, 10.103, 2.304], [3.383, 8.666, 0.14], [0.203, 14.272, 10.243]], "Si": [[12.835, 6.86, 13.132], [2.03, 11.734, 3.259], [13.96, 2.77, 7.059], [11.285, 13.984, 2.404], [13.292, 5.5, 1.245], [0.938, 13.792, 12.371], [5.858, 2.492, 3.351], [4.785, 3.224, 0.18], [4.313, 5.815, 2.441], [13.375, 4.094, 3.855], [4.152, 0.005, 1.591], [2.661, 8.996, 2.238], [12.441, 0.79, 4.642], [0.069, 2.089, 10.457]]}}, "structure_relaxed_by_dft": {"cubic_cell_side_angstrom": 14.587, "positions_angstrom": {"Sb": [[8.859, 11.335, 6.932], [6.962, 4.999, 5.742], [8.223, 3.311, 9.126], [6.927, 10.133, 0.952], [0.422, 7.063, 7.578], [4.595, 10.171, 7.558], [10.817, 0.116, 10.213], [11.759, 9.188, 13.463], [5.766, 3.057, 7.585], [8.528, 5.125, 12.344], [12.084, 7.792, 6.301], [11.944, 3.783, 8.142], [3.726, 1.636, 11.354], [3.365, 11.412, 9.888], [1.091, 9.516, 6.016], [7.989, 11.933, 2.914], [8.259, 6.12, 2.968], [12.962, 10.369, 5.292], [8.01, 7.668, 13.669], [11.466, 1.111, 14.054], [11.12, 12.832, 13.633], [4.403, 11.269, 0.047], [9.263, 1.493, 12.218], [10.46, 6.296, 10.588], [1.425, 2.885, 12.613], [9.959, 7.8, 1.252], [10.219, 10.012, 3.072], [8.229, 11.327, 13.234], [4.188, 4.476, 9.564], [9.206, 8.023, 5.026], [4.711, 12.643, 6.076], [7.418, 13.744, 6.275], [2.703, 8.019, 10.418], [12.485, 3.174, 10.882], [14.359, 8.845, 9.761], [7.212, 10.049, 8.944], [0.686, 11.168, 8.288], [4.98, 7.881, 12.358], [6.712, 0.074, 8.927], [11.542, 9.053, 8.773], [3.473, 6.787, 7.919], [7.258, 13.956, 12.499], [9.194, 5.602, 7.533], [12.941, 11.348, 11.833], [5.556, 10.686, 11.961], [6.386, 6.094, 10.575], [3.911, 13.95, 8.588], [12.285, 11.655, 7.82], [10.096, 1.574, 7.808], [7.143, 10.099, 5.008], [9.662, 8.92, 11.514], [13.625, 5.921, 10.871], [8.591, 12.831, 10.187], [6.878, 7.302, 8.019]], "Se": [[1.384, 12.651, 5.24], [11.527, 2.788, 4.631], [2.128, 13.42, 1.676], [7.696, 2.598, 4.798], [0.253, 0.828, 13.763], [0.466, 3.863, 5.363], [0.655, 11.701, 13.016], [14.185, 3.444, 1.815], [3.13, 1.982, 0.947], [11.585, 5.134, 14.232], [3.368, 13.869, 12.494], [4.2, 5.356, 0.258], [5.847, 13.729, 0.863], [1.268, 2.895, 8.59], [5.97, 7.441, 2.886], [1.715, 5.945, 11.68], [2.376, 6.957, 3.211], [13.661, 0.244, 2.914], [12.437, 6.034, 3.353], [4.185, 4.113, 3.933], [10.902, 13.68, 4.686], [14.571, 6.888, 0.242], [4.695, 0.64, 3.979], [9.939, 0.542, 1.536], [13.793, 0.465, 6.698], [5.664, 2.74, 12.727], [3.943, 10.471, 3.352], [12.14, 12.014, 1.33], [6.819, 2.828, 1.442], [0.602, 10.188, 2.404], [3.089, 8.779, 0.033], [0.244, 14.322, 10.261]], "Si": [[12.884, 6.789, 13.213], [2.02, 11.795, 3.321], [14.092, 2.715, 7.131], [11.601, 13.912, 2.495], [13.203, 5.419, 1.264], [1.093, 13.847, 12.362], [5.851, 2.56, 3.483], [4.909, 3.176, 0.247], [4.317, 5.908, 2.502], [13.33, 3.969, 3.868], [4.064, 0.053, 1.827], [2.563, 9.019, 2.187], [12.53, 0.707, 4.825], [0.209, 2.061, 10.46]]}}, "notes_on_the_results": {"known_limit": "A later test found that the cells of amorphous Sb₅₄Si₁₄Se₃₂ have partly unmixed. On average, Sb is 81% of the atoms in a cell's richer half and 29% in the other, where a random mix would give about 62% and 46%. The means over the cells may therefore depend on their size, and needn't be a uniform film's."}, "run_times": ["melt and quench on a learned NEP in LAMMPS, and an anneal on PET-MAD-S 1.6, 6 runs (100 atoms): 999 to 1,168 s each on 4 vCPUs (AMD EPYC).", "r²SCAN+rVV10 relaxation in VASP, 6 runs (100 atoms): 530 to 1,325 s each on 16 vCPUs (AMD EPYC, Intel Xeon).", "r²SCAN response to a field in VASP, with no result, 3 runs: 91 to 6,946 s each on 16 vCPUs (AMD EPYC, Intel Xeon).", "r²SCAN+rVV10 elastic constants in VASP, 6 runs (100 atoms): 570 to 1,679 s each on 16 vCPUs (AMD EPYC).", "HSE06 levels in VASP, 4 runs (100 atoms): 157 to 225 s each on 16 vCPUs (AMD EPYC, Intel Xeon).", "r²SCAN optical spectrum in VASP, 4 runs (100 atoms): 571 to 597 s each on 16 vCPUs (AMD EPYC).", "r²SCAN response to a field in VASP (100 atoms): 7,701 s on 16 vCPUs (Intel Xeon)."]}